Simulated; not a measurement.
{"formula": "Rb2CoF6", "space_group": "Fm-3m", "property": "band gap", "method": {"name": "HSE06, without phonons or spin–orbit coupling", "program": "dft", "known_error": "In our tests on 44 magnetic insulators of 3d metals, HSE06 missed the measured gap, mostly an edge of absorption, by 0.7 eV on average, and was usually too wide."}, "notes": ["Those differ slightly, which adds to the error of any difference between the runs, and can by itself fail a check.", "The least direct gap is taken within one spin.", "Excitations within a partly filled d shell can absorb light far below this gap.", "The remaining notes are on the crystal's structure and ground state.", "r²SCAN+U can choose the wrong magnetic order, or give one to a crystal that really has none.", "With a U, an order of the d orbitals can distort a crystal far more than it really does."], "caution": "Some of these results are doubtful; see the notes after them.", "values": {"band_gap_eV": 3.97, "gap_type": "indirect, but nearly direct", "valence_top_at": "X", "conduction_bottom_at": "L", "least_direct_gap_eV": 4.0, "least_direct_gap_at": "Γ", "sizes_of_the_largest_moments_within_atomic_spheres_μB": {"Co": 0.94}}, "structure": {"cell": {"a": 8.422}, "sites": [["Rb", "8c", 0.25, 0.25, 0.25], ["Co", "4a", 0, 0, 0], ["F", "24e", 0.2125, 0, 0]], "relaxed_in": "r²SCAN+U (U = 2.3 eV on Co)", "starting_structure": "a calculated one from the Materials Project"}, "ground_state": {"method": "r²SCAN+U", "program": "dft", "energy_above_hull_meV_per_atom": 0, "band_gap_eV": 2.37, "magnetic_order": "ferromagnetic", "kind_of_order_is_decided_in_this_method": false}, "notes_on_the_results": {"notes": ["Both edges belong to the minority spin.", "HSE06's state is the lower of two that were found with the d or f orbitals filled differently, by 112 meV per atom.", "The remaining notes are on the crystal's structure and ground state.", "The crystal's relaxation began in space group I4/mmm with 9 atoms in the primitive cell, and ended within 0.03 Å of the higher symmetry of space group Fm-3m.", "The magnetic order is undecided, since the lowest states are too close to rank with confidence."]}, "run_times": {"this_property": ["HSE06 single point, 2 runs (9 atoms, 4×4×4 k-mesh, spin-polarised): 30 to 59 s each on 16 vCPUs (AMD EPYC).", "PBEsol+U single point (9 atoms, 16 k-points, spin-polarised): 3 s on 4 vCPUs (AMD EPYC).", "PBEsol+U search for the lowest filling of the orbitals (9 atoms, 16 k-points, spin-polarised, light settings): 27 s on 4 vCPUs (AMD EPYC).", "PBEsol+U single point, 3 runs (9 atoms, 16 k-points, spin-polarised): 5 to 6 s each on 4 vCPUs (AMD EPYC), summing to 16 s.", "Together these used 27 vCPU-minutes."]}}